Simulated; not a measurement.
{"formula": "Ca2CrVO6", "space_group": "P2_1/c", "property": "band gap and magnetic moments under pressure", "method": {"name": "r²SCAN+U (U = 1 eV on Cr and 1 eV on V), from cells of slightly less and more volume with the shape and atoms relaxed, at 0 K", "program": "dft", "known_error": "In our tests of r²SCAN on nine mostly stiff crystals without moments, the gap's dE/d ln V was on average 1.0 eV from the measured one and its dE/dP 7 meV per GPa, though a soft crystal's error per GPa can be many times that, and those tests say nothing of a magnet's slopes."}, "notes": ["The remaining notes are on the crystal's structure and ground state.", "In our tests on oxides, the gap in r²SCAN with a U missed measured ones by 0.5 eV on average, and was about as often too wide as too narrow.", "r²SCAN+U can choose the wrong magnetic order, or give one to a crystal that really has none."], "caution": "Some of these results are doubtful; see the notes after them.", "values": {"gap_slope_with_pressure_meV_per_GPa": -10.1, "gap_slope_with_log_volume_eV": 1.93, "least_direct_gap_slope_with_log_volume_eV": 0.93, "log_moment_slope_with_log_volume": 0.3, "hydrostatic_bulk_modulus_GPa": 192}, "structure": {"cell": {"a": 5.29, "b": 5.354, "c": 9.18, "beta": 125.14}, "sites": [["Ca", "4e", 0.2569, 0.0397, 0.7495], ["Cr", "2a", 0, 0, 0], ["V", "2d", 0.5, 0, 0.5], ["O", "4e", 0.1872, 0.014, 0.2559], ["O", "4e", 0.2522, 0.7057, 0.0352], ["O", "4e", 0.332, 0.2174, 0.0364]], "relaxed_in": "r²SCAN+U (U = 1 eV on Cr and 1 eV on V)", "starting_structure": "a calculated one from the Alexandria database"}, "ground_state": {"method": "r²SCAN+U", "program": "dft", "energy_above_hull_meV_per_atom": 41, "band_gap_eV": 0.98, "magnetic_order": "antiferromagnetic"}, "notes_on_the_results": {"notes": ["With 2% less and more volume (steps of 0.02 in ln V), and the shape and atoms relaxed, in the same magnetic order, the pressure changes by +4.00 and −3.66 GPa, which is a bulk modulus of 192 GPa. Each 1% of volume changes a by 0.32%, b by 0.35% and c by 0.32%, and the angles too.", "The r²SCAN+U gap changes by −39 meV when squeezed and by +39 meV when stretched, so dE/d ln V is 1.93 eV and dE/dP is −10.1 meV per GPa.", "The least direct gap changes by −18 meV when squeezed and by +19 meV when stretched, so its dE/d ln V is 0.93 eV and its dE/dP is −4.9 meV per GPa.", "The integral of the spin density's size, which is 0.30 μB per atom, changes by −0.61% when squeezed and by +0.60% when stretched, so d ln m/d ln V is 0.30.", "A slope of under 1 eV in the volume is within the method's error, so even its sign is unsure."]}, "run_times": {"this_property": ["r²SCAN+U relaxation in a fixed cell, 7 runs (20 atoms, 200 k-points, spin-polarised): from 33 s (1 step) to 72 s (4 steps) on 16 vCPUs (AMD EPYC), summing to 6.5 min.", "r²SCAN+U single point with band energies, 3 runs (20 atoms, 200 k-points, bands at 79 k-points, spin-polarised): 32 to 38 s each on 16 vCPUs (AMD EPYC), summing to 1.8 min.", "Together these used 2.2 vCPU-hours."]}}